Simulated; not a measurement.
{"formula": "Y6Zn23", "space_group": "Fm-3m", "property": "optical response and colour of a metal", "method": {"name": "r²SCAN", "program": "dft", "known_error": "In our tests on 21 metals, its reflectance near 633 nm missed the measured one by 4 percentage points in the median, but by 19 to 28 in copper, TiN and AuAl₂, and in an earlier test by 38 in VN."}, "notes": ["The spectrum is that of independent particles, without local fields or spin–orbit coupling. The free electrons' damping isn't calculated, but taken as 0.1 eV. The transitions between bands are smeared by 0.1 eV, and their lifetimes, which would smooth peaks and dips, are left out.", "A reflectance is a flat surface's at normal incidence, and the colour is that of its mirror reflection in daylight. They and ε are means over polarisations. The film is free-standing and has that mean ε, and the sunlight is AM1.5G. The sphere is far smaller than the wavelength, and a value for a range is a mean over photon energy. The dip is the lowest clear local minimum from 390 to 750 nm, and its place is only rough.", "The lowest plasmon is taken as the first energy at which ε₁ rises through zero with an ε₂ under 2, or under 5 if that zero is sharp. The strongest peak of energy loss can lie far higher. Over 8 eV ε₁ often grazes zero, so the plasmon can be many eV wide, and another zero could have counted. Its energy hasn't been tested against measurement."], "structure": {"cell": {"a": 12.565}, "sites": [["Y", "24e", 0.2915, 0, 0], ["Zn", "4a", 0, 0, 0], ["Zn", "24d", 0, 0.25, 0.25], ["Zn", "32f", 0.1239, 0.1239, 0.1239], ["Zn", "32f", 0.3277, 0.3277, 0.3277]], "relaxed_in": "r²SCAN", "starting_structure": "a calculated one from the Materials Project"}, "values": {"unscreened_plasma_energy_of_free_electrons_eV": 3.34, "lowest_plasmon_eV": 12.78, "interband_onset_eV": null, "reflectance_percent": {"450 nm": 57, "550 nm": 60, "633 nm": 59, "650 nm": 60}, "permittivity_at_633_nm": {"ε1": -3.1, "ε2": 25}, "dip_in_reflectance": {"wavelength_nm": 490, "reflectance_percent": 56}, "interband_ε2": {"0.5 eV": 51, "0.75 eV": 45, "1 eV": 44, "1.25 eV": 43, "1.5 eV": 38, "2 eV": 24, "3 eV": 19, "5 eV": 6.0}, "plasmonic_quality_−ε1/ε2_at_633_nm": 0.12, "colour_CIELAB": {"L*": 81, "a*": 0, "b*": 2, "C*": 2}, "sunlight_absorbed_by_an_opaque_piece_percent": 38, "daylight_through_a_10_nm_film_percent": 19, "absorption_of_a_small_sphere_in_water_um2_per_um3": {"400 to 700 nm": 13, "700 to 1350 nm": 3.8}, "mean_interband_ε2_from_800_to_2500_nm": 44}, "ground_state": {"method": "r²SCAN", "program": "dft", "energy_above_hull_meV_per_atom": 19, "magnetic_order": "none"}, "notes_on_the_results": {"notes": ["The mean ε₁ first rises through zero at 0.69 eV, but with an ε₂ of 50 that is too damped to count as a plasmon. The lowest zero that is sharp, or has little loss, is the plasmon at 12.78 eV.", "The mean ε₂ of the transitions between bands is already over 1 at 0.3 eV, the lowest energy that is looked at, so no onset is given. A clear window, in which it stays under 1 just above the plasmon, is looked for only where the plasmon lies under 5 eV.", "The absorption of a small sphere of it in water has no strong, clear peak between 0.5 and 5 eV, but rises to 80 μm² per μm³ by 5 eV. The sphere's plasmon needs ε₁ near −3.5 and a small ε₂."]}, "run_times": {"this_property": ["r²SCAN single point with independent-particle optics (29 atoms, 5×5×5 k-mesh, 176 empty bands): 19 min on 16 vCPUs (AMD EPYC)."]}}